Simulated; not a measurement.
{"formula": "Sr4Pd2Pt", "space_group": "R-3m", "property": "Bader charges", "method": {"name": "r²SCAN, with Bader's analysis of the density", "program": "our DFT code", "known_error": "In our tests on over 100 crystals, our DFT code's and VASP's mean charges of an element differed by 0.01 e in the median, and by about 0.3 e at most, in perchlorates, where our DFT code's match a calculation with all the electrons."}, "notes": ["A Bader charge is not an oxidation state: in a salt it's usually smaller, and in an alloy it also counts how the atoms share the space.", "Our own script averages the atoms' charges, and gives any maximum of the density on a bond between two like atoms of a non-metal or metalloid to those atoms.", "Electrons between the atoms, as in an electride, count as an atom's unless the density has a maximum there.", "The values leave out spin–orbit coupling."], "caution": "The crystal's structure or ground state is in some doubt; see the notes after the results.", "values": {"mean_charges_e": {"Sr": 1.27, "Pd": -1.71, "Pt": -1.65}, "mean_basin_volumes_Å3": {"Sr": 21.5, "Pd": 42.1, "Pt": 34.0}}, "structure": {"cell": {"a": 5.226, "c": 25.884}, "sites": [["Sr", "6c", 0, 0, 0.1221], ["Sr", "6c", 0, 0, 0.372], ["Pd", "6c", 0, 0, 0.2491], ["Pt", "3a", 0, 0, 0]], "relaxed_in": "r²SCAN", "starting_structure": "a calculated one from the Alexandria database"}, "ground_state": {"method": "r²SCAN", "program": "our DFT code", "energy_above_hull_meV_per_atom": 76, "magnetic_order": "ferromagnetic", "kind_of_order_is_decided_in_this_method": false}, "notes_on_the_results": {"notes": ["The remaining notes are on the crystal's structure and ground state.", "The magnetic order is undecided, since no order with opposed spins was tried. DFT often gives a metal weak moments that the real one lacks, so this one's may not be real."]}, "run_times": {"this_property": ["Our DFT code, r²SCAN single point with Bader charges (7 atoms, 500 k-points, spin-polarised): 75 s on 4 vCPUs (AMD EPYC)."]}}